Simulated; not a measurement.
{"step": "CoH(PF3)4* → CoH(PF3)3* + PF3*", "covered_by": "Si*, 24 in the cell, or 15.4 a nm²", "face": "CoSi(100)", "about": "Part of a network of reactions for the thermal atomic layer deposition of CoSi on itself. The slab was cut from the crystal at rev-vdW-DF2's lattice (a = 4.419 Å), and is 7.5 Å thick, with its lowest 50% of atoms held and Co and Si outermost. In rev-vdW-DF2 it had the lowest surface energy, by only 1 to 3%, of 29 endings of 6 low-index faces that aren't polar, each in its smallest cell, at chemical potentials midway between those of the film's equilibria with its two neighbouring solids. In rev-vdW-DF2's tests of this slab with Cl, CO and an adatom, a finer k-mesh than the energies' moved an energy of adsorption by up to 0.008 eV (0.5%), a wider cell (where the site was the same) by 0.005 eV (0.3%), and more held layers by 0.01 eV (0.7%), where the percentages are of those energies' mean size. The clean slab has no moment in rev-vdW-DF2, but r²SCAN+rVV10 has a magnetic state that is 20 meV an atom lower, which isn't used.", "method": "Plane-wave PAW DFT in our DFT code. rev-vdW-DF2 made the structures and vibrations, from starts that learned potentials proposed, and r²SCAN+rVV10, optB88-vdW and RPBE are single points on those structures. optB88-vdW is close kin to rev-vdW-DF2, so their agreement shows little. RPBE has no dispersion, so it binds large fragments too weakly, to the slab and to each other. A star marks what is adsorbed. Energies are electronic, with no zero-point energy unless they say so. PET-MAD ran with D3 dispersion. The slab is Co64Si64, with its lowest 64 atoms held, in a cell of 1.56 nm² by 30 Å, with a dipole correction. Its k-mesh is 2×2 shifted for structures and 2×2 shifted for energies, which are extrapolated from a Gaussian smearing of 0.2 eV. Each energy had a search for lower electronic states. rev-vdW-DF2's also tested for a magnet, and the other methods have spin only where it found one. In a bond or a structure the slab's atoms are marked (s) and the layer's (l), and z is from the slab's highest atom under the layer alone. Atoms count as bonded within 1.22 times the sum of their covalent radii plus 0.1 Å, and hollows of different stacking aren't told apart. Wavenumbers are with the slab held still, so by the reduced mass the stretch of a bond to one of its atoms is too low, by up to about half where that atom is much the lighter. The layer is held still too, so the stretch of a heavy atom's bond to one of its light atoms can be several times too low. The layer serves as the surface. Its atoms stay near their places in the lowest arrangement found in which all touch the slab, and none of the slab's moves by over about 1.8 Å. Each energy is taken against that layer alone. Whatever the equation names is added to the whole layer. Whether such a layer would form, or last at a process's temperature, isn't tested here. Each reactant and product is at its lowest found, in a cell of its own with the whole layer. But CoH(PF3)4* was sought by landing the free molecule, so a lower form may lie behind a barrier. A path may pass through such a form, and the values still count from the given one.", "the_layer_alone_in_rev-vdW-DF2": {"copies_by_their_bonds": {"Si to 1 Co and 1 Si": 12, "Si to 1 Co and 2 Si": 6, "Si to 1 Co": 4, "Si to 2 Co and 2 Si": 2}, "contacts_of_bonding_length_between_copies": {"Si–Si": 36}}, "search": "The learned potential PET-MAD began 18 scans and 40 guesses with the bonds half made, and refined the lowest. DFT tried 3 of its lowest paths, and a lower one may exist. Moves between sites are taken to be faster than the step.", "known_errors": ["Against 15 barriers of small molecules on Ru, Rh, Ir and NiAl, derived from measurements (three are those of functionals that match molecular beams, one of them RPBE), the mean absolute error was 0.41 eV (46% of the mean size) in rev-vdW-DF2, 0.50 (55%) in r²SCAN+rVV10, 0.35 (39%) in optB88-vdW and 0.16 (18%) in RPBE. On average rev-vdW-DF2 put the 7 from the gas 0.56 eV (77%) too low, the 5 splittings on the surface 0.29 eV (31%) too low and the 3 recombinations 0.28 eV (22%) too high. In rev-vdW-DF2, 29 differences between them of over 0.2 eV (0.87 on average) were 58% off, and 86% had the right sign. So rev-vdW-DF2 missed our pass mark (0.2 eV and 25%, with differences under 50% off and 85% right in sign). RPBE met it. Trends between faces are barely tested. No measured case had a halogen, a precursor or a large ligand, or was on Mo or a silicide.", "In all 26 whole reactions that were checked against tabulated enthalpies (of metal halides, carbonyls and RuO₄), all four methods put the way from the gaseous precursor to the film too far uphill, by a mean 1.6 to 1.9 eV a molecule (47% to 57% of the mean size). Their spread doesn't show this error, and how it's shared among the steps is unknown.", "That check is of clean faces. Among spectators only two values were checked, water's binding among O on Ru and CO's barrier to burning among O on Rh (with 0.44 of a layer, against the measured 0.5), and the mean absolute error was 0.18 eV (20% of the mean size) in rev-vdW-DF2, 0.33 (37%) in r²SCAN+rVV10, 0.18 (21%) in optB88-vdW and 0.27 (30%) in RPBE. These are too few for a pass.", "A lower arrangement may exist. A fragment that is no step's reactant has seldom had such a start.", "Of 161 random states and tops on covered faces, a search twice as long from another seed found one lower by over 0.1 eV for 29 (18%), by 1.12 eV at most, and only a higher one for 25. It found one for 1 of the 2 that had none.", "In 14 random cases with no spin in the narrower cells, VASP's r²SCAN+rVV10 gave the saddles' heights over their two ends within 0.008 eV of this program's on average (1.0% of their mean size), and 0.04 eV at worst."], "outcome": "The top is a saddle that was converged on DFT's forces, with a negative curvature along its mode. DFT relaxations from its two sides gave the structures before and after it. Those could stop at 0.05 eV/Å, so either may be a shelf and no true minimum.", "top_above_the_reactants_eV": {"covered": {"r²SCAN+rVV10": 1.76, "optB88-vdW": 1.42, "RPBE": 1.64}}, "top_above_the_free_molecule_eV": {"covered": {"r²SCAN+rVV10": 1.05, "optB88-vdW": 0.53, "RPBE": 1.93, "signs": "agree"}}, "top_above_the_products_eV": {"covered": {"r²SCAN+rVV10": 2.19, "optB88-vdW": 1.92, "RPBE": 1.65}}, "reaction_energy_eV": {"covered": {"rev-vdW-DF2": -0.6, "r²SCAN+rVV10": -0.43, "optB88-vdW": -0.5, "RPBE": -0.01, "range": "0.59 eV, 153% of their mean size (0.17 eV without RPBE)", "signs": "too near zero to tell"}, "clean": {"rev-vdW-DF2": -2.57, "r²SCAN+rVV10": -2.86, "optB88-vdW": -2.43, "RPBE": -2.07}}, "rates": {"about": "By transition-state theory, at kT/h over the highest in free energy of the top and the two sides, with no tunnelling, diffusion or count of equivalent paths. Where two fragments meet, a constant is per site, and is to be multiplied by both coverages. The adsorbate's atoms vibrate harmonically on a rigid slab, with imaginary modes and those under 50 cm⁻¹ raised to that, which understates the entropy of what is loosely bound. They leave out the layer's own vibrations and the entropy of its arrangements.", "°C": [200, 300, 400], "forward": {"rev-vdW-DF2_zero_point_change_to_the_top_eV": -0.07, "rev-vdW-DF2_prefactor_over_the_top_at_300_°C_per_s": "2.5e+13", "log10_rate_constant_per_s": {"rev-vdW-DF2": [-1.8, 0.9, 2.8], "r²SCAN+rVV10": [-4.6, -1.4, 0.9], "optB88-vdW": [-1.0, 1.6, 3.4], "RPBE": [-3.4, -0.4, 1.7], "range": [3.6, 3.0, 2.5], "range_without_RPBE": [3.6, 3.0, 2.5]}}, "backward": {"rev-vdW-DF2_zero_point_change_to_the_top_eV": -0.02, "rev-vdW-DF2_prefactor_over_the_top_at_300_°C_per_s": "5.3e+12", "log10_rate_constant_per_s": {"rev-vdW-DF2": [-9.3, -5.5, -2.7], "r²SCAN+rVV10": [-10.4, -6.3, -3.5], "optB88-vdW": [-7.5, -4.0, -1.4], "RPBE": [-4.7, -1.6, 0.6], "range": [5.7, 4.7, 4.1], "range_without_RPBE": [2.9, 2.3, 2.1]}}, "from_the_gas": {"about": "Of an ideal gas that is trapped at every collision, and then either leaves or takes this step, on 15 sites a nm².", "collisions_per_site_and_s_at_10_Pa": [4000.0, 3600.0, 3300.0], "log10_chance_per_collision": {"rev-vdW-DF2": [-12.8, -11.1, -9.9], "r²SCAN+rVV10": [-15.2, -13.1, -11.6], "optB88-vdW": [-9.6, -8.5, -7.7], "RPBE": [-24.5, -20.8, -18.2], "range": [14.9, 12.3, 10.5], "range_without_RPBE": [5.6, 4.6, 3.9]}}}, "in_rev-vdW-DF2": {"apart": {"CoH(PF3)4*": "no bond to the slab", "CoH(PF3)3*": "Co to 2 Si", "PF3*": "no bond to the slab"}, "along_the_path": {"before": {"eV_against_the_top_on_the_structures_mesh": -1.45, "parting_Co1–P7_Å": 2.07, "bonded": "no bond to the slab"}, "top": {"eV_against_the_top_on_the_structures_mesh": 0.0, "parting_Co1–P7_Å": 3.13, "bonded": "no bond to the slab"}, "after": {"eV_against_the_top_on_the_structures_mesh": -1.4, "parting_Co1–P7_Å": 6.34, "bonded": "Co to 1 Si"}}, "at_the_top": {"bonds_to_the_slab_Å": "none, and the nearest contact is 1.91 Å", "own_bonds_Å": {"Co1–P3": 2.05, "F2–P3": 1.6, "P3–F4": 1.59, "P3–F5": 1.58, "F6–P7": 1.59, "P7–F8": 1.6, "P7–F9": 1.59, "Co1–P11": 2.1, "F10–P11": 1.58, "P11–F12": 1.58, "P11–F13": 1.58, "Co1–P15": 2.05, "F14–P15": 1.6, "P15–F16": 1.59, "P15–F17": 1.58, "Co1–H18": 1.53}, "bader_charge_e": -0.47, "bader_charges_e": {"Co1": 0.09, "F2": -0.81, "P3": 2.31, "F4": -0.81, "F5": -0.79, "F6": -0.81, "P7": 2.31, "F8": -0.81, "F9": -0.78, "F10": -0.79, "P11": 2.33, "F12": -0.79, "F13": -0.79, "P15": 2.32, "F16": -0.8, "F17": -0.79}, "work_function_eV": {"the_layer_alone": 4.55, "with_it": 5.13}, "wavenumbers_cm-1": "80i 12 17 20 24 37 41 43 44 47 53 61 67 76 79 81 87 102 165 171 192 204 210 213 286 303 314 319 330 340 343 347 355 373 377 443 482 487 497 551 590 748 757 769 777 779 786 799 805 806 834 838 863 1725", "structure_Å": "Co1 0.00 0.00 5.53; F2 2.40 -1.97 4.67; P3 1.91 -0.74 5.57; F4 3.08 0.25 5.16; F5 2.55 -1.24 6.93; F6 -1.87 -3.21 4.88; P7 -2.53 -1.82 5.30; F8 -3.97 -2.06 4.64; F9 -2.95 -2.24 6.77; F10 0.47 0.28 8.56; P11 -0.48 -0.44 7.53; F12 -1.85 0.00 8.19; F13 -0.38 -1.89 8.14; F14 -1.35 2.77 4.69; P15 -0.31 2.02 5.64; F16 0.93 2.97 5.33; F17 -0.74 2.72 6.99; H18 0.39 0.38 4.10"}}, "notes": ["CoH(PF3)4* is taken as it lands from the gas, with no full bond from its Co to the slab. A form with one may be much lower, and may be the one in which it lands on another face.", "PF3* is bound differently on the clean face (P to 1 Co), so the two faces' values are of unlike states.", "Some of the clean face's values are from a cell of another width.", "The clean face's top is no saddle.", "In RPBE the reactant lies above the free molecule at this structure, so barriers and rates from that state mean little there."], "doubts": ["Some of these results are doubtful; see the notes after them."], "notes_on_the_results": {"doubts": ["CoH(PF3)3* on the clean face has a moment, but r²SCAN+rVV10 would make the whole slab a magnet. So that method ran without spin, and its energy includes rev-vdW-DF2's change with spin, of -0.00 eV.", "The layer itself may not last. In rev-vdW-DF2 a structure of it in which a copy rose out of contact with the slab lay 0.13 eV lower, and was set aside."]}, "run_times": ["a search for a fragment's layers with the learned potential PET-MAD (160 atoms): 7,965 s on 16 vCPUs (AMD EPYC).", "anneals by molecular dynamics, and relaxations with a learned potential, and not DFT (152 atoms): 107 s on one shared H100.", "relaxations with a learned potential, and not DFT (152 atoms): 2 s on one shared H100.", "rev-vdW-DF2 relaxation of a slab in our DFT code, 4 runs (152 atoms): 182 to 458 s each on 16 vCPUs (AMD EPYC, Intel Xeon).", "rev-vdW-DF2 single point on a slab in our DFT code, with a search for lower electronic states, 4 runs (152 to 170 atoms): 52 to 1,719 s each on 16 vCPUs (AMD EPYC, Intel Xeon).", "a search for a fragment's poses with the learned potential PET-MAD (170 atoms): 1,880 s on 16 vCPUs (AMD EPYC).", "a search for a step's saddles with the learned potential PET-MAD (170 atoms): 2,277 s on 16 vCPUs (AMD EPYC).", "rev-vdW-DF2 search for a saddle and its ends in our DFT code, with the learned potential PET-MAD choosing the steps, 2 runs (170 atoms): 3,488 to 43,741 s each on 16 vCPUs (AMD EPYC, Intel Xeon).", "r²SCAN+rVV10 single point on a slab in our DFT code, with a search for lower electronic states, 2 runs (152 to 170 atoms): 448 to 782 s each on 16 vCPUs (AMD EPYC, Intel Xeon).", "optB88-vdW single point on a slab in our DFT code, with a search for lower electronic states, 2 runs (152 to 170 atoms): 85 to 174 s each on 16 vCPUs (AMD EPYC, Intel Xeon).", "RPBE single point on a slab in our DFT code, with a search for lower electronic states, 2 runs (152 to 170 atoms): 54 to 61 s each on 16 vCPUs (AMD EPYC, Intel Xeon).", "rev-vdW-DF2 relaxation of a held top in our DFT code, with the learned potential PET-MAD choosing the steps (170 atoms): 1,563 s on 16 vCPUs (Intel Xeon).", "rev-vdW-DF2 force constants of an adsorbate by finite differences in our DFT code, 3 runs (170 atoms): 1,790 to 3,220 s each on 16 vCPUs (Intel Xeon)."]}